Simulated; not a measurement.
{"formula": "Na", "space_group": "Im-3m", "property": "relaxed structure and ground state", "method": {"name": "r²SCAN", "program": "VASP 6.6.1", "in_general": "The crystal is relaxed with density functional theory in VASP, a plane-wave PAW code, using r²SCAN, a meta-GGA functional, with spin. DFT starts from a learned potential's guess (PET-MAD or PET-OMat) where that lies near the starting structure, and from the starting structure too where the guess goes far. A few collinear magnetic orders are tried wherever a moment survives, and the relaxation keeps the starting symmetry unless such an order lowers it. All this is at 0 K, for perfectly ordered crystals, without zero-point energy, spin–orbit coupling, a Hubbard U or long-range dispersion forces. VASP gives the energies, forces and stresses, and our own optimiser moves the atoms and the cell, with the stress corrected for the finite cutoff."}, "structure": {"cell": {"a": 4.217}, "sites": [["Na", "2a", 0, 0, 0]], "relaxed_in": "r²SCAN", "starting_structure": "a measured one from the Crystallography Open Database", "before_relaxation": {"space_group": "Im-3m", "cell": {"a": 4.235}, "sites": [["Na", "2a", 0, 0, 0]]}}, "values": {"volume_Å3_per_atom": 37.5, "density_g_per_cm3": 1.02, "formation_energy_eV_per_atom": 0.002, "cohesive_energy_eV_per_atom": 1.08, "band_gap_eV": 0.0, "magnetic_order": "none"}, "measured": ["Measured at 78 K: a = 4.235 Å (Barrett, Acta Crystallographica, 1956; COD 9011002). The relaxed volume is 1.3% smaller."], "notes_on_the_results": {"notes": ["Relaxed Na: space group Im-3m, 1 atom in the primitive cell, 37.50 Å³ per atom, 1.02 g/cm³", "Neighbours: Na has 14 Na (8 at 3.65 and 6 at 4.22 Å).", "Formation energy: 0.002 eV per atom, from bcc Na (space group Im-3m).", "Magnetism: no moments survive from a start with parallel spins. The first, coarse run had moments, which died in the relaxation.", "Band gap (r²SCAN): none, so it is a metal. The density of states at the Fermi level, averaged over about 0.1 eV, is 0.45 per eV per atom."]}, "run_times": {"this_calculation": ["VASP, r²SCAN single point (1 atom, 5×5×5 k-mesh, spin-polarised, light settings): 11 s on 4 vCPUs (AMD EPYC).", "The learned potential PET-OMat, finite-difference Hessian to precondition DFT's relaxation, 3 runs (1 atom): 9 to 10 s each on 4 vCPUs (Intel Xeon), summing to 29 s.", "VASP, r²SCAN relaxation, 3 runs (1 atom, 3 steps): from 58 s (15×15×15 k-mesh) to 80 s (11×11×11 k-mesh, spin-polarised) on 4 vCPUs (AMD EPYC), summing to 3.6 min.", "VASP, r²SCAN single point with band energies (1 atom, 11×11×11 k-mesh, bands at 132 k-points): 26 s on 4 vCPUs (AMD EPYC).", "Together these used 19 vCPU-minutes."]}}